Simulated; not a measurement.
{"formula": "Sr3Th3UN8", "space_group": "R-3m", "property": "spin–orbit splittings at the band edges", "method": {"name": "r²SCAN with spin–orbit coupling", "program": "dft", "known_error": "In our tests on 11 semiconductors with no atom heavier than tellurium, r²SCAN's split-off energies were typically 5% under the measured ones (in Carrier and Wei, arXiv:cond-mat/0403409), while its gaps are usually too narrow, and its spin splittings have had only one test against measurement (Sakano et al., arXiv:1205.3005)."}, "notes": ["The bands, and so the gap, were made self-consistent with spin–orbit coupling, with no atom moved.", "The crystal has an inversion, which with time reversal keeps every level twofold, so no band's spins are split.", "Coordinates of k are in the reciprocal axes of the conventional cell.", "The remaining notes are on the crystal's structure and ground state.", "In our tests against measurement, r²SCAN bound U₂N₃ too strongly, by 0.12 to 0.15 eV per atom, though it had UN's formation energy right.", "The gap in r²SCAN is typically 20 to 30% too narrow, by our tests.", "With spin–orbit coupling a gap in r²SCAN is usually too narrow, so it needn't be nearer the real one than the gap without."], "structure": {"cell": {"a": 7.321, "c": 18.124}, "sites": [["Sr", "9d", 0.5, 0, 0.5], ["Th", "9e", 0.5, 0, 0], ["U", "3a", 0, 0, 0], ["N", "6c", 0, 0, 0.2623], ["N", "18h", 0.1502, 0.8498, 0.0619]], "relaxed_in": "r²SCAN", "starting_structure": "a calculated one from the Alexandria database"}, "values": {"r²SCAN_gap_without_the_coupling_eV": 1.49, "r²SCAN_gap_with_the_coupling_eV": 1.09, "valence_top_at": "Γ", "conduction_bottom_at": "zone-boundary point k = (0, 0.5, 1)", "valence_spin_splitting_meV": 0, "valence_spin_splitting_coefficient_α_eV_Å": 0, "conduction_spin_splitting_meV": 0, "conduction_spin_splitting_coefficient_α_eV_Å": 0}, "ground_state": {"method": "r²SCAN", "program": "dft", "energy_above_hull_meV_per_atom": 34, "magnetic_order": "none"}, "notes_on_the_results": {"notes": ["Without the coupling, the valence edge at Γ has three levels within 19 meV. With it, the second pair of levels there lies 129 meV lower than the first, and the third 379 meV lower. The closest fit to one threefold level has a split-off energy of 315 meV. That doesn't count as a value, since the fit misses one of the levels by 58 meV.", "Without the coupling, the conduction edge isn't a threefold level that lies clear of the other bands, so it gets no split-off energy."]}, "run_times": {"this_property": ["r²SCAN+SOC single point with band energies (15 atoms, 50 k-points, with a search for the band edges over many further k-points): 35 s on 16 vCPUs (Intel Xeon)."]}}